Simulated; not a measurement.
{"property": "how strain changes a hop's barrier", "host": "zircon-type ZrSiO4", "formula": "ZrSiO4", "defect": "an interstitial Ni", "symbol": "Ni_i", "method": "Plane-wave PAW DFT, in a supercell of 180 sites with one k-point away from Γ, Gaussian smearing of 0.01 eV and no symmetry, at 0 K and without vibrations, dispersion or spin–orbit coupling. The starts are the lowest form and the highest saddle of the lowest path for long-range travel that a search with elastic bands had found in r²SCAN, without strain and with an older build. r²SCAN relaxed the atoms to 0.005 eV/Å without strain, and to 0.01 at each strain of the series. The saddle, to twice those forces, came from a minimum-mode search that tested its curvature and order once but not its ends, and was mostly followed by relaxations across that mode and our own Newton steps along it. HSE06, PBEsol and DD-r²SCAN each moved the atoms again, without strain. Each method has its own lattice and elastic constants, and its cutoff's middle is 570 eV in r²SCAN, 510 eV in HSE06, 510 eV in PBEsol and 570 eV in DD-r²SCAN. DD-r²SCAN is a dielectric-dependent global hybrid on r²SCAN, whose 25.7% of exact exchange is the inverse of r²SCAN's optical permittivity. Each relaxed cell was searched for lower electronic states. A strained one starts from the unstrained structure and magnetic order, so another form may come lower under strain. Dipoles come from the stress less the perfect supercell's, averaged over the defect's own symmetry.", "known_error": "This kind missed its check against measurements. The main methods missed five measured migration volumes, all small, by 93% of their mean size on average. Only one was in a host with a gap, germanium, where r²SCAN has the right sign but over twice the size. No saddle's anisotropy was checked. A migration volume can depend on the supercell's size, mostly in oxides and Ge. In r²SCAN a larger supercell changed 13 of 77 migration volumes by over 10% and 0.5 Å³, with a median of 19% among those. Ten of them were among the 32 in oxides, and two among the five in Ge.", "definitions": "Strain and stress are positive in tension. The conventional cell's a lies along x and its b in the plane of x and y, and tensors are listed as xx, yy, zz, yz, xz and xy. The elastic dipole is minus the formation energy's slope in the strain, with the atoms' chemical potentials fixed. The relaxation volume is that energy's slope in the pressure, where 1 Å³ is 6.24 meV/GPa. It's the crystal's change of volume at a fixed number of sites. An atom's listed neighbours are only its nearest, and may leave out bonds that are over about a tenth longer. The barrier is the saddle's energy over the lowest form's, which needn't lie beside it, and leaves out the defect's formation. The migration dipole is the saddle's less the mean over the lowest form's orientations, and a positive migration volume means that pressure raises the barrier. Under biaxial strain the crystal is a film on the named plane with a free face, and under uniaxial stress a bar along the named direction with free sides, both by linear elasticity. Slopes are for the printed orientation under each equivalent plane or direction. The series takes at each sign the one that lowers the energy most, as if the defect could turn, and does so for the form and the saddle separately, so it gives the easiest copy of this hop, which needn't be enough for long-range travel. The barrier's slopes hold only while a strain splits the lowest form's orientations by less than kT.", "notes": ["Another saddle on the path lay within 0.15 eV of this one, and could become the highest under strain.", "This charge needn't be the stable one at a given Fermi level.", "Without strain, one such path runs only along one line, or any equivalent one, and the search found none as low that spreads further.", "PBEsol has no value for the lowest form, since an atom moved 0.69 Å from r²SCAN's structure.", "At a biaxial strain of -2% in r²SCAN, the lowest form may have changed its form, as an atom moved 0.71 Å and its energy is 47 meV lower than the stresses account for."], "host_crystal": {"space_group": "I4_1/amd", "a_b_c_Å": {"r²SCAN": [6.623, 6.623, 5.988], "HSE06": [6.616, 6.616, 5.966], "PBEsol": [6.616, 6.616, 5.976], "DD-r²SCAN": [6.585, 6.585, 5.952]}, "volume_per_atom_Å3": {"r²SCAN": 10.94, "HSE06": 10.88, "PBEsol": 10.9, "DD-r²SCAN": 10.75}, "bulk_modulus_GPa": {"r²SCAN": 223, "HSE06": 223, "PBEsol": 217, "DD-r²SCAN": 238}, "elastic_constants_in_r²SCAN_GPa": {"C11": 417, "C12": 66, "C13": 154, "C33": 480, "C44": 110, "C66": 49}, "band_gap_eV": {"r²SCAN": 5.24, "HSE06": 6.49, "PBEsol": 4.7, "DD-r²SCAN": 7.79}, "gap_under_pressure_meV_per_GPa": {"r²SCAN": 27.6, "HSE06": 27.5, "PBEsol": 25.8, "DD-r²SCAN": 26.8}}, "lowest_form": {"charge": 0, "net_spin_μB": 0, "structure_in_r²SCAN": {"point_group_within_0.1_Å": "1", "in_words": "One Ni lies between the sites, with 3 O at 1.89 to 2.03 Å, 1 Si at 2.45 Å and 2 Zr at 2.48 to 2.50 Å.", "nearest_atoms_Å": ["Ni 0.00 0.00 0.00", "O -0.18 1.74 0.73", "O -1.60 -0.71 -0.89", "O 1.92 -0.62 -0.24", "Si -1.49 -1.93 0.22", "Zr -1.45 1.53 -1.30", "Zr 1.94 1.56 0.21"]}, "Bader_charges_and_volumes_in_r²SCAN": "Ni +0.38 e and 10.7 Å³; the perfect host's O -1.52 e and 13.3 Å³; the perfect host's Si +3.32 e and 2.8 Å³; the perfect host's Zr +2.77 e and 9.6 Å³", "elastic_dipole_eV": {"r²SCAN": [10.2, 13.4, 10.1, -0.2, -0.2, 1.6], "HSE06": [9.5, 12.5, 9.5, -0.1, 0.0, 1.6], "DD-r²SCAN": [10.1, 13.4, 9.7, 0.2, -0.3, 1.5]}, "relaxation_volume_Å3": {"r²SCAN": 8.2, "HSE06": 7.7, "DD-r²SCAN": 7.6}}, "saddle": {"charge": 0, "net_spin_μB": 0, "structure_in_r²SCAN": {"point_group_within_0.1_Å": "2", "in_words": "One Ni lies between the sites, with 2 O at 1.92 to 1.93 Å, 2 O at 2.14 Å, 1 Zr at 2.40 Å and 1 Si at 2.49 Å.", "nearest_atoms_Å": ["Ni 0.00 0.00 0.00", "O 0.48 -1.81 -0.46", "O -1.81 0.48 0.46", "O 1.78 0.51 1.07", "O 0.51 1.78 -1.07", "Zr -1.70 -1.70 0.00", "Si 1.76 1.76 0.00"]}, "Bader_charges_and_volumes_in_r²SCAN": "Ni +0.39 e and 10.8 Å³", "elastic_dipole_eV": {"r²SCAN": [11.6, 11.6, 10.0, 0.3, -0.3, 1.2], "HSE06": [10.8, 10.8, 9.5, 0.2, -0.2, 1.1], "PBEsol": [9.5, 9.5, 9.1, 0.1, -0.1, 1.8], "DD-r²SCAN": [11.8, 11.8, 9.8, 0.2, -0.2, 0.8]}, "relaxation_volume_Å3": {"r²SCAN": 8.1, "HSE06": 7.6, "PBEsol": 6.9, "DD-r²SCAN": 7.6}}, "hop": {"largest_moves_between_its_ends": "Ni by (0.3, -0.3, -1.2) Å", "barrier_eV": {"r²SCAN": 0.04, "HSE06": 0.03, "DD-r²SCAN": 0.02}, "migration_dipole_eV": {"r²SCAN": [-0.2, -0.2, -0.1, 0.3, -0.3, 1.2], "HSE06": [-0.2, -0.2, 0.0, 0.2, -0.2, 1.1], "DD-r²SCAN": [0.0, 0.0, 0.2, 0.2, -0.2, 0.8]}, "migration_volume_Å3": {"r²SCAN": -0.1, "HSE06": -0.1, "DD-r²SCAN": 0.0}, "slopes_of_the_barrier": {"meV_per_%_of_biaxial_strain": {"(0 0 1)": {"r²SCAN": 3, "HSE06": 4, "DD-r²SCAN": 0}}, "meV_per_%_of_strain_under_uniaxial_stress": {"[1 0 0], [0 1 0]": {"r²SCAN": 2, "HSE06": 2, "DD-r²SCAN": 0}}}, "classical_rates_with_an_assumed_prefactor_of_1e13_per_s": {"at_400_°C": "A method's barrier is under 3 kT, so such a rate doesn't apply."}}, "agreement_of_the_methods": "Each of the defect's volumes and slopes has 3 to 4 methods. Of the 2 that aren't close to zero, they agree on every sign, and their range is a median 11% of the largest size.", "series_in_r²SCAN": {"hydrostatic_pressure": {"volume_change_%": [-1.5, 0.0, 1.5], "pressure_GPa": [3.48, 0.0, -3.21], "lowest_form": {"change_in_formation_energy_meV": [172, 0, -172], "mean_distance_from_Ni_to_its_3_nearest_O_Å": [1.959, 1.961, 1.962]}, "saddle": {"change_in_formation_energy_meV": [169, 0, -170], "mean_distance_from_Ni_to_its_4_nearest_O_Å": [2.025, 2.033, 2.043]}, "barrier_eV": [0.037, 0.039, 0.041]}, "biaxial_strain_on_(0 0 1)": {"strain_%": [-2.0, -1.0, 0.0, 1.0, 2.0], "stress_GPa": [-8.51, -4.05, 0.0, 3.64, 6.89], "volume_change_per_unit_strain": 1.36, "lowest_form": {"change_in_formation_energy_meV": [280, 171, 0, -171, -340], "mean_distance_from_Ni_to_its_3_nearest_O_Å": [2.014, 1.956, 1.961, 1.964, 1.966]}, "saddle": {"change_in_formation_energy_meV": [332, 167, 0, -169, -339], "mean_distance_from_Ni_to_its_4_nearest_O_Å": [2.013, 2.022, 2.033, 2.047, 2.063]}, "barrier_eV": [0.091, 0.035, 0.039, 0.041, 0.04]}, "uniaxial_stress_along_[1 0 0]_unless_another_is_named": {"strain_%": [-1.0, 0.0, 1.0], "stress_GPa": [-3.81, 0.0, 3.53], "volume_change_per_unit_strain": 0.65, "lowest_form": {"direction": ["[1 0 0]", null, "[0 1 0]"], "change_in_formation_energy_meV": [66, 0, -100], "mean_distance_from_Ni_to_its_3_nearest_O_Å": [1.957, 1.961, 1.959]}, "saddle": {"change_in_formation_energy_meV": [82, 0, -79], "mean_distance_from_Ni_to_its_4_nearest_O_Å": [2.028, 2.033, 2.04]}, "barrier_eV": [0.055, 0.039, 0.061]}}, "run_times": ["r²SCAN relaxation and search for lower states of the perfect supercell, in the DFT code (180 atoms): 416 s on 8 vCPUs (AMD EPYC).", "r²SCAN relaxation and search for lower states, in the DFT code, 2 runs (181 atoms): 790 to 1,480 s each on 8 vCPUs (AMD EPYC 9755).", "r²SCAN relaxations and searches for lower states under strain of the perfect supercell, in the DFT code, 4 runs (180 atoms): 612 to 976 s each on 8 vCPUs (AMD EPYC).", "r²SCAN relaxations and searches for lower states under strain, in the DFT code (181 atoms): 7,347 s on 8 vCPUs (AMD EPYC 9755).", "r²SCAN saddle search and search for lower states, in the DFT code (181 atoms): 1,918 s on 8 vCPUs (AMD EPYC 9755).", "r²SCAN saddle searches and searches for lower states under strain, in the DFT code (181 atoms): 5,917 s on 8 vCPUs (AMD EPYC 9755).", "HSE06 relaxation and search for lower states of the perfect supercell, in the DFT code (180 atoms): 40 s on one H100.", "HSE06 relaxation and search for lower states, in the DFT code (181 atoms): 60 s on one H100.", "HSE06 saddle search and search for lower states, in the DFT code (181 atoms): 50 s on one H100.", "PBEsol relaxation and search for lower states of the perfect supercell, in the DFT code (180 atoms): 130 s on 8 vCPUs (AMD EPYC).", "PBEsol relaxation and search for lower states, in the DFT code (181 atoms): 583 s on 8 vCPUs (AMD EPYC 9755).", "PBEsol saddle search and search for lower states, in the DFT code (181 atoms): 972 s on 8 vCPUs (AMD EPYC 9755).", "DD-r²SCAN relaxation and search for lower states of the perfect supercell, in the DFT code (180 atoms): 60 s on one H100.", "DD-r²SCAN relaxation and search for lower states, in the DFT code (181 atoms): 89 s on one H100.", "DD-r²SCAN saddle search and search for lower states, in the DFT code (181 atoms): 249 s on one H100."]}